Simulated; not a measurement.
{"formula": "BaAu2BiSb", "space_group": "P4/nmm", "property": "plasma frequency and Fermi velocity", "method": {"name": "r²SCAN+rVV10", "program": "The DFT code and BoltzTraP2 26.3.1", "known_error": "In our tests on 28 metals, its plasma frequencies missed the measured ones by 13% in the median and were mostly too high, most of all in the magnets Fe and FeSn, at 1.7 and 2.6 times the measured."}, "notes": ["BoltzTraP2 interpolated the bands from 3410 irreducible k-points. The sums over the Fermi surface are at 300 K, without spin–orbit coupling. The plasma frequency is Drude's, unscreened. All electrons are taken to have one mean free path λ, which isn't calculated. Correlations that make electrons heavier are left out."], "caution": "The crystal's structure or ground state is in some doubt; see the notes after the results.", "values": {"plasma_frequency_eV": 4.18, "rms_fermi_velocity_1e5_m_per_s": 6.92, "resistivity_times_mean_free_path_1e-16_ohm_m2": 21.1, "lowest_plasma_frequency_eV": 2.4, "highest_plasma_frequency_eV": 4.83, "resistivity_times_mean_free_path_along_best_axis_1e-16_ohm_m2": 16.2, "resistivity_times_mean_free_path_along_worst_axis_1e-16_ohm_m2": 53.8}, "structure": {"origin_choice": 2, "cell": {"a": 4.908, "c": 11.358}, "sites": [["Ba", "2c", 0.25, 0.25, 0.2299], ["Au", "2a", 0.75, 0.25, 0], ["Au", "2c", 0.25, 0.25, 0.644], ["Bi", "2b", 0.75, 0.25, 0.5], ["Sb", "2c", 0.25, 0.25, 0.8785]], "relaxed_in": "r²SCAN+rVV10", "starting_structure": "a calculated one from the Open Quantum Materials Database"}, "ground_state": {"method": "r²SCAN+rVV10", "program": "dft", "energy_above_hull_meV_per_atom": 5, "magnetic_order": "none"}, "notes_on_the_results": {"notes": ["The plasma frequency is 4.83 eV in the ab plane and 2.40 along c, with a root mean square of 4.18. On their own k-mesh, these sums have 0.38 states per eV and atom at the Fermi level.", "The resistivity times λ is 16.2 × 10⁻¹⁶ Ω m² in the ab plane and 53.8 along c, with a harmonic mean of 21.1.", "The remaining notes are on the crystal's structure and ground state.", "The crystal lies 5 meV per atom above another structure of this formula, one from OQMD in space group P2_1/m."]}, "run_times": {"this_property": ["r²SCAN+rVV10 single point with band energies, 13 runs (10 atoms, 192 k-points): from 10 s (bands at 196 k-points) to 69 s (bands at 320 k-points) on 16 vCPUs, summing to 6.0 min.", "BoltzTraP2, band interpolation and Boltzmann transport, 5 runs (10 atoms, 6 bands): from 6 s (196 irreducible k-points) to 16 s (1,260 irreducible k-points) on 4 vCPUs (AMD EPYC), summing to 45 s.", "BoltzTraP2, band interpolation and Boltzmann transport (10 atoms, 6 bands, 3,410 irreducible k-points): 59 s on 32 vCPUs (Intel Xeon).", "Together these used 2.2 vCPU-hours."]}}